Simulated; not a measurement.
{"material": "amorphous Zn₅₆Ge₃₀Sn₁₄ oxide", "nominal_atomic_percent": {"Ge": 12.3, "O": 59.02, "Sn": 5.74, "Zn": 22.95}, "how_its_cells_were_made": "The learned potential PET-MAD-S 1.6 cooled 6 melts of about 100 atoms (starting temperature 3100 to 3600 K) at 69 to 80 K/ps, with its pressure corrected to DFT's, to 45% of their starting temperature, and then to 300 K in a few ps. VASP, in r²SCAN+rVV10 without spin, then relaxed each glass's atoms and volume at 0 K. Springs kept the hot anions from pairing. So fast a quench leaves more disorder than a real glass has, and the composition may really crystallise or unmix.", "cell": "Number 4 of 6. One cell's values scatter about the glass's.", "atoms_in_the_cell": {"Ge": 12, "O": 59, "Sn": 6, "Zn": 23}, "structure": {"method": "A learned potential's quench, last relaxed in r²SCAN+rVV10 by our DFT code.", "cubic_cell_side_angstrom": 10.739, "positions_angstrom": {"Ge": [[9.06, 5.84, 1.92], [1.82, 2.47, 0.36], [6.32, 10.21, 10.71], [3.48, 1.28, 3.92], [6.77, 0.83, 2.9], [7.63, 3.3, 0.95], [1.35, 5.18, 2.27], [6.64, 7.73, 7.51], [2.39, 9.35, 8.73], [7.66, 0.38, 7.79], [9.75, 5.01, 6.4], [4.39, 3.16, 1.48]], "O": [[1.93, 6.27, 1.02], [10.4, 2.39, 4.32], [10.65, 8.5, 1.41], [4.98, 8.33, 7.23], [1.04, 3.55, 1.71], [0.32, 3.88, 6.7], [3.59, 10.54, 8.17], [7.73, 1.71, 4.26], [2.85, 9.39, 1.84], [10.33, 8.21, 9.09], [1.15, 10.58, 8.97], [7.09, 5.06, 0.77], [1.25, 8.67, 4.4], [7.9, 1.68, 1.71], [9.17, 5.02, 8.07], [3.97, 2.71, 8.07], [1.32, 1.05, 6.65], [2.06, 8.41, 7.23], [8.49, 4.81, 5.22], [7.12, 7.18, 9.2], [9.13, 0.43, 8.92], [0.53, 1.25, 0.83], [5.29, 1.49, 3.75], [3.65, 0.01, 5.19], [5.73, 0.22, 1.48], [3.38, 5.36, 6.31], [3.19, 3.81, 0.33], [4.86, 4.27, 2.68], [3.06, 1.34, 10.34], [7.57, 2.14, 7.35], [4.93, 6.59, 0.83], [6.45, 0.15, 6.35], [8.69, 3.03, 10.31], [1.78, 0.62, 3.58], [5.38, 6.24, 4.18], [2.35, 8.21, 10.03], [4.21, 5.86, 8.9], [7.39, 9.33, 8.16], [6.48, 0.68, 9.39], [1.13, 5.94, 9.14], [2.28, 5.5, 3.73], [8.68, 4.11, 2.27], [10.59, 5.86, 2.98], [6.21, 5.96, 7.07], [10.01, 10.47, 3.03], [9.07, 10.56, 6.35], [3.36, 1.84, 2.05], [2.97, 2.86, 4.62], [1.16, 2.82, 9.43], [5.45, 3.7, 5.68], [7.99, 7.06, 2.53], [4.82, 9.38, 10.43], [7.59, 7.79, 5.99], [5.81, 2.79, 0.55], [7.32, 9.94, 3.42], [6.15, 4.05, 8.99], [10.57, 6.54, 6.07], [9.79, 5.96, 0.35], [7.85, 9.46, 0.39]], "Sn": [[2.39, 1.47, 8.36], [5.97, 5.84, 10.03], [4.87, 4.47, 7.44], [4.06, 4.69, 4.49], [0.48, 7.31, 10.63], [1.06, 9.62, 2.65]], "Zn": [[6.05, 6.24, 2.38], [0.88, 6.82, 4.51], [6.96, 6.07, 5.24], [9.64, 1.32, 10.5], [8.58, 8.67, 9.53], [8.73, 3.33, 4.03], [10.5, 0.03, 7.61], [0.24, 1.73, 2.66], [1.19, 2.69, 5.47], [5.32, 2.2, 9.42], [1.88, 10.08, 5.56], [0.47, 7.24, 7.69], [9.42, 0.67, 4.67], [3.59, 7.08, 7.08], [8.02, 3.53, 8.53], [4.75, 10.15, 6.64], [6.39, 2.03, 5.67], [8.67, 9.08, 2.19], [3.76, 8.06, 0.75], [2.78, 5.47, 10.09], [0.15, 4.31, 8.76], [7.55, 9.55, 5.29], [3.77, 0.06, 0.91]]}}, "density": {"method": "The volume that VASP's r²SCAN+rVV10 gave after the learned potential's quench.", "known_error": "It was 4% from the measured density (root mean square) in 45 oxide glasses and dense films.", "g_per_cm3": 5.41}, "thermal_conductivity": {"method": "Calculated by the harmonic theory of Allen and Feldman, in r²SCAN+rVV10 without spin, by our plane-wave PAW DFT code. That relaxed the cell's atoms again at its volume, to 0.003 eV/Å, and found its force constants by perturbation theory, at 500 eV and Γ. They were interpolated to 4×4×4 wavevectors, with the long-ranged forces of the Born charges. A mode's diffusivity sums its couplings to the others by the heat flux, and we gave that sum's delta function a Gaussian's standard deviation of 1 meV, which is four spacings of the lower half of the modes. The modes have Bose–Einstein statistics, and the structure is frozen at every temperature. Anharmonicity, the long free paths of sound waves, any electrons' heat and a film's interfaces are left out.", "known_error": "It usually reads low, and it failed its check on films. For about 55 bulk oxide glasses at room temperature, it gave a median 0.8 of the measured value, and 0.65 to 1.1 for eight in ten. About a quarter of those were measured as diffusivities, which we multiplied by our own heat capacities. For 19 oxide and nitride films the median was 0.8 too, but that range was 0.5 to 1.6, and it predicted the changes between one laboratory's films no better than assuming none. In–Zn and In–Ga–Zn oxides read 0.45 to 0.75, and no oxide of Hf or Zr could be checked. Other temperatures are nearly unchecked, and the cold values can be much lower still, as Si₃N₄'s was at 100 K.", "at_300_k_w_per_m_k": 0.721, "along_x_y_and_z_at_300_k_w_per_m_k": [0.713, 0.702, 0.749], "by_temperature_w_per_m_k": {"100 K": 0.413, "150 K": 0.536, "200 K": 0.62, "250 K": 0.679, "300 K": 0.721, "400 K": 0.774, "500 K": 0.804, "600 K": 0.821}}, "dielectric_response": {"method": "Perturbation theory in r²SCAN+rVV10 by our DFT code, on a shifted 2×2×2 mesh, with the ions' part from the harmonic modes at Γ. One soft mode can dominate that part in a cell.", "known_error": "These weren't themselves checked against measurements. In 356 oxide cells both constants were a median 2% above those of a method in VASP, whose static constant erred by about 25% against measured oxides. That one was 1.6 to 1.8 times too high for five of nine films with much La or Zr, and only 0.4 to 0.6 of the four highest measured constants, those of Nb₂O₅, SrTa₂O₆, LaLuO₃ and a bismuth borate.", "electronic_dielectric_constant": 3.74, "static_dielectric_constant": 11.7, "mean_born_charges_e": {"Ge": 3.51, "O": -1.95, "Sn": 3.88, "Zn": 2.15}}, "run_times": ["r²SCAN+rVV10 relaxation, perturbation theory with a field and Allen–Feldman sums in our DFT code (100 atoms): 566 s on 16 vCPUs (AMD EPYC)."]}